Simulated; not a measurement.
{"formula": "CaPd4Si4", "space_group": "P4_2/nmc", "property": "plasma frequency and Fermi velocity", "method": {"name": "r²SCAN", "program": "The DFT code and BoltzTraP2 26.3.1", "known_error": "In our tests on 28 metals, its plasma frequencies missed the measured ones by 13% in the median and were mostly too high, most of all in the magnets Fe and FeSn, at 1.7 and 2.6 times the measured."}, "notes": ["BoltzTraP2 interpolated the bands from 84 irreducible k-points. The sums over the Fermi surface are at 300 K, without spin–orbit coupling. The plasma frequency is Drude's, unscreened. All electrons are taken to have one mean free path λ, which isn't calculated. Correlations that make electrons heavier are left out."], "values": {"plasma_frequency_eV": 3.86, "rms_fermi_velocity_1e5_m_per_s": 5.54, "resistivity_times_mean_free_path_1e-16_ohm_m2": 19.8, "lowest_plasma_frequency_eV": 3.7, "highest_plasma_frequency_eV": 4.18, "resistivity_times_mean_free_path_along_best_axis_1e-16_ohm_m2": 17.5, "resistivity_times_mean_free_path_along_worst_axis_1e-16_ohm_m2": 21.2}, "structure": {"origin_choice": 2, "cell": {"a": 5.976, "c": 8.306}, "sites": [["Ca", "2a", 0.75, 0.25, 0.75], ["Pd", "8g", 0.25, 0.0145, 0.6292], ["Si", "8g", 0.25, 0.0543, 0.9231]], "relaxed_in": "r²SCAN", "starting_structure": "a calculated one from the Alexandria database"}, "ground_state": {"method": "r²SCAN", "program": "dft", "energy_above_hull_meV_per_atom": 94, "magnetic_order": "none"}, "notes_on_the_results": {"notes": ["The plasma frequency is 3.70 eV in the ab plane and 4.18 along c, with a root mean square of 3.86. On their own k-mesh, these sums have 0.31 states per eV and atom at the Fermi level.", "The resistivity times λ is 21.2 × 10⁻¹⁶ Ω m² in the ab plane and 17.5 along c, with a harmonic mean of 19.8."]}, "run_times": {"this_property": ["r²SCAN single point with band energies, 3 runs (18 atoms, 150 k-points): from 9 s (bands at 39 k-points) to 38 s (bands at 320 k-points) on 16 vCPUs (Intel Xeon), summing to 62 s.", "BoltzTraP2, band interpolation and Boltzmann transport, 2 runs (18 atoms, 8 bands): 5 s (39 irreducible k-points) and 6 s (84 irreducible k-points) on 4 vCPUs (Intel Xeon).", "Together these used 17 vCPU-minutes."]}}